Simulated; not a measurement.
{"material": "A free film of polar orthorhombic (Pca2₁) ZrO2 with (001) faces, 6 layers of cations thick, at its crystal's own lattice, with 2 × (HF taken up) on each face of the cell", "series": ["A free film of polar orthorhombic (Pca2₁) ZrO2 with (001) faces, 6 layers of cations thick, at its crystal's own lattice, with both faces ended alike. What changes is the ending.", "A free film of a compound in the phase polar orthorhombic (Pca2₁) with (001) faces, 6 layers of cations thick, at its crystal's own lattice, with 2 × (HF taken up) on each face of the cell. What changes is the compound.", "A free film of ZrO2 with faces that come from the fluorite cube's {100}, 6 layers of cations thick, at its crystal's own lattice, with 2 × (HF taken up) on each face of the cell. What changes is the phase and its face.", "A free film of polar orthorhombic (Pca2₁) ZrO2 with (001) faces, 6 layers of cations thick, at its crystal's own lattice, with n × (HF taken up) on each face of the cell. What changes is the number n."], "method": "Plane-wave PAW DFT in VASP 6.6.1, with static nuclei and a 600 eV cutoff, on a neutral periodic film of Zr12O24F4H4 with 14 Å of vacuum and a dipole correction. It was cut from the crystal's r²SCAN+rVV10 structure (indexed on a cell of 5.273, 5.062 and 5.085 Å at 90.0°, 90.0° and 90.0°), with a face of 5.062 × 5.273 Å at 90.0°. Energies are on a 2×2 k-mesh that is shifted off Γ. Levels are on a 2×2 one with Γ, which can miss a band's edge, and so are HSE06's energies, as differences from r²SCAN+rVV10's. One-shot HSE06 is HSE06's energy and levels on r²SCAN+rVV10's orbitals, without self-consistency. There is no vibrational energy, substrate or electrode. The learned potential PET-MAD, with an electrostatic term of ours, relaxed 997 arrangements of a face on 1 cut of the crystal, with the inside held, and then 72 whole films. With its steps, r²SCAN+rVV10 relaxed 7 structures, and this is the lowest. The others ended +0.10, +0.10, +0.17, +0.17, +0.18 and +0.19 eV from it. One that only DFT keeps may have little or no barrier against leaving its phase. No larger cell was searched, and no other phase unless the film fell into it. Every atom was free, with no symmetry. The other functionals' values are single points on that structure and on its crystal's. By our own marks, a film keeps its phase if at most a twentieth of its middle layers' bonds break, as few are new, and as vectors they lie within 0.35 Å of the crystal's on average. A bond that moves by over 1.2 Å counts as broken.", "known_errors": ["We have no measured energy for this sort of ending.", "The crystals' ionisation energies in HSE06, one-shot or self-consistent, against 9 from photoemission on oxides and GaN: 7% off on average (our mark is 10%), and 3 are too large in size; the changes between them are 71% off (mark 50%), and 24 of 27 go the right way. This missed our marks.", "A search with twice the effort, from another seed, found a lower form, by over 0.02 J/m², in 3 of 34 films with an ending or moved ions that keep their phase. The largest gain was 0.09 J/m², or 8% of their mean surface energy.", "The records give the forms so found, but a film with no such start may have missed as much.", "With hydrogen on the faces, the levels depend on which of several nearly tied arrangements is lowest. In 33 of our first 94 watered films with several forms, those within 0.1 eV of each other differed by over 0.5 eV in the vacuum's step, and by up to 1.9 eV, or 30% of an ionisation energy.", "In PBEsol, Quantum ESPRESSO's energies for each area differ from VASP's by 1.1% on average, in 82 of our bare films.", "On average over the 319 of our bare ZrO2 films that had both, one-shot HSE06 differs from self-consistent HSE06 by 0.2% in the energy for each area, +0.05 eV (+0.6%) in the ionisation energy and +0.12 eV (+2.4%) in the gap."], "doubts": ["Some of these results are doubtful; see the notes after them."], "thickness_at_the_crystal's_density_nm": 1.53, "r²SCAN+rVV10_phase": "Of the 42 bonds that its middle has as cut, it has broken 2, and it has made 4 new. As vectors they lie 0.57 Å from the crystal's. The coordination there is 6.7. So it has left its phase, as it was cut. Of the compound's crystals that we calculated, each turned and strained to fit, the nearest to its middle is monoclinic (P2₁/c), with the atoms a root-mean-square 0.15 Å off, and the next is non-polar orthorhombic (Pbcn), at 0.32 Å. That is no close fit.", "energies": {"about": "The film's energy over that of its crystal and the gases, for the area of its two faces, so it's their mean. The cell takes up 4 HF, as free molecules at 0 K.", "excess_energy_J_per_m2": {"r²SCAN+rVV10": -1.008, "r²SCAN": -1.13, "PBEsol": -1.02, "LDA": -1.28, "one-shot HSE06": -1.084, "HSE06": -1.089}, "the_compound's_usual_phase": "monoclinic (P2₁/c)", "the_film's_energy_over_that_phase's_crystal_and_the_gases_meV_per_cation": {"r²SCAN+rVV10": -245.2, "r²SCAN": -263.9, "PBEsol": -230.9, "LDA": -315.3, "one-shot HSE06": -238.7, "HSE06": -239.6}, "its_own_crystal's_part_of_that_meV_per_cation": {"r²SCAN+rVV10": 34.8, "r²SCAN": 50.0, "PBEsol": 52.3, "LDA": 40.1, "one-shot HSE06": 62.4, "HSE06": 62.7}, "coverage": "7.49 × (HF taken up) per nm²", "energy_of_the_change_from_the_bare_film_eV": {"for": "each (HF taken up)", "r²SCAN+rVV10": -2.274, "r²SCAN": -2.13, "PBEsol": -1.994, "LDA": -2.48, "one-shot HSE06": -1.966, "HSE06": -1.97, "methods_agree_on_the_sign": "yes"}}, "r²SCAN+rVV10_stress": {"about": "The film's stress beyond its crystal's, as the mean of its two faces. It's positive where a face would shrink, and x is along the cell's first axis.", "excess_stress_N_per_m": {"xx": -5.04, "yy": -5.85, "xy": 0.03}}, "r²SCAN+rVV10_polarisation": {"the_crystal's_bound_charge_by_formal_charges": "0.91 e on each face of the cell (55 μC/cm²), positive on the bottom"}, "levels_eV": {"the_top's_vacuum_over_the_bottom's": {"r²SCAN+rVV10": 0.01, "r²SCAN": 0.01, "PBEsol": 0.0, "LDA": 0.01, "HSE06": 0.01}, "about_the_edges": "Against the vacuum beside each face. The film's own edges are its last filled and first empty levels, wherever in the film they lie.", "the_film's_own_edges": {"r²SCAN+rVV10": {"top": {"ionisation_energy": 6.72, "electron_affinity": 2.18}, "bottom": {"ionisation_energy": 6.72, "electron_affinity": 2.18}, "gap": 4.54}, "one-shot HSE06": {"top": {"ionisation_energy": 7.46, "electron_affinity": 1.7}, "bottom": {"ionisation_energy": 7.45, "electron_affinity": 1.7}, "gap": 5.75}, "HSE06": {"top": {"ionisation_energy": 7.45, "electron_affinity": 1.78}, "bottom": {"ionisation_energy": 7.44, "electron_affinity": 1.78}, "gap": 5.66}}}, "r²SCAN+rVV10_structure": {"about": "Coordinations are Hoppe's effective ones, with their weighted bond lengths. An anion's charge is Bader's, with its hydrogens'. A face's anions are those down to 1.2 Å under its outer layer of cations.", "space_group_within_0.05_A": "P2_1/c", "its_cut_leaves_two_like_faces": false, "the_crystal": {"coordination": 6.8, "bond_A": 2.148, "bader_charge_e": 2.68, "anions": ["4 O on 3 cations at 2.12 Å, -1.33 e", "4 O on 4 cations at 2.19 Å, -1.35 e"]}, "layers_of_cations_from_the_top": {"coordination": [6.8, 6.7, 6.7, 6.7, 6.7, 6.8], "bond_A": [2.117, 2.129, 2.127, 2.127, 2.129, 2.117], "bader_charge_e": [2.73, 2.68, 2.67, 2.67, 2.68, 2.73]}, "spacings_between_them_A": [2.8, 2.351, 2.819, 2.35, 2.801], "their_changes_from_the_crystal's_percent": [10.1, -7.5, 10.9, -7.6, 10.2], "each_face's_anions_and_any_foreign_ones_inside": {"top": ["2 F on 2 cations at 2.16 Å, -0.79 e", "2 O on 3 cations at 2.08 Å, -1.29 e", "2 OH on 2 cations at 2.16 Å, -0.65 e"], "bottom": ["2 F on 2 cations at 2.16 Å, -0.79 e", "2 O on 3 cations at 2.08 Å, -1.29 e", "2 OH on 2 cations at 2.16 Å, -0.65 e"]}, "cell_A": [[5.062, 0.0, 0.0], [0.0, 5.273, 0.0], [0.0, 0.0, 30.5]], "fractional_positions": {"H": "0.8182 0.8238 0.7703; 0.1844 0.3238 0.7703; 0.6848 0.6874 0.2298; 0.3185 0.1872 0.2297", "O": "0.0593 0.4382 0.7569; 0.9432 0.9382 0.7569; 0.0417 0.0404 0.6773; 0.9609 0.5404 0.6773; 0.5436 0.2877 0.6611; 0.4589 0.7877 0.6611; 0.9989 0.8200 0.5919; 0.0037 0.3200 0.5919; 0.4996 0.3545 0.5776; 0.5031 0.8545 0.5776; 0.0508 0.8934 0.5088; 0.9521 0.3933 0.5088; 0.5507 0.1187 0.4913; 0.4520 0.6187 0.4913; 0.9996 0.6577 0.4225; 0.0033 0.1577 0.4225; 0.4991 0.1921 0.4082; 0.5038 0.6921 0.4082; 0.0443 0.7246 0.3390; 0.9587 0.2246 0.3390; 0.5421 0.9709 0.3228; 0.4608 0.4708 0.3228; 0.4435 0.0730 0.2431; 0.5596 0.5730 0.2431", "F": "0.4504 0.0530 0.7410; 0.5522 0.5530 0.7410; 0.9507 0.9582 0.2591; 0.0524 0.4582 0.2591", "Zr": "0.7904 0.2382 0.7151; 0.2122 0.7382 0.7151; 0.2897 0.0854 0.6233; 0.7129 0.5854 0.6233; 0.7902 0.0890 0.5463; 0.2124 0.5890 0.5463; 0.2903 0.9230 0.4538; 0.7125 0.4231 0.4538; 0.2130 0.4267 0.3768; 0.7899 0.9267 0.3767; 0.2907 0.7730 0.2849; 0.7123 0.2731 0.2849"}}, "notes_on_the_results": {"doubts": ["This film has left the phase that it was cut from, so its values are those of what it became, and its energy for each area isn't that phase's surface energy. ", "The bare film leaves this phase, so the energy of the change from it includes that, and is only rough. "]}, "run_times": ["a crystal's r²SCAN+rVV10 relaxation in VASP, with steps from PET-MAD, 10 runs (12 to 24 atoms): 274 to 1,537 s each on 16 vCPUs (AMD EPYC, Intel Xeon).", "a search of the faces with the learned potential PET-MAD, 5 runs (36 to 44 atoms): 276 to 636 s each on 16 vCPUs (AMD EPYC, Intel Xeon).", "a film's r²SCAN+rVV10 relaxation in VASP, with steps from PET-MAD, 21 runs (36 to 44 atoms): 441 to 2,979 s each on 16 vCPUs (AMD EPYC, Intel Xeon).", "relaxations with the learned potential PET-MAD, 2 runs (36 to 44 atoms): 37 to 82 s each on 8 vCPUs (AMD EPYC).", "a film's single points in VASP, in r²SCAN+rVV10, r²SCAN, PBEsol and the LDA, with Bader's charges by critic2, 2 runs (36 to 44 atoms): 558 to 838 s each on 16 vCPUs (AMD EPYC).", "a film's one-shot HSE06 single point in VASP, after one in r²SCAN+rVV10, 2 runs (36 to 44 atoms): 393 to 488 s each on 16 vCPUs (AMD EPYC).", "a film's HSE06 single point in VASP, after one in r²SCAN+rVV10, 2 runs (36 to 44 atoms): 1,813 to 2,140 s each on 32 vCPUs (AMD EPYC).", "a crystal's single points in VASP, in r²SCAN+rVV10, r²SCAN, PBEsol and the LDA, with Bader's charges by critic2 (12 atoms): 222 s on 8 vCPUs (AMD EPYC).", "a crystal's one-shot HSE06 single point in VASP, after one in r²SCAN+rVV10, 3 runs (12 atoms): 152 to 197 s each on 8 vCPUs (AMD EPYC).", "a crystal's HSE06 single point in VASP, after one in r²SCAN+rVV10 (12 atoms): 718 s on 16 vCPUs (AMD EPYC).", "a crystal's single points in VASP, in r²SCAN+rVV10, r²SCAN, PBEsol and the LDA, with Bader's charges by critic2, 2 runs (12 atoms): 179 to 240 s each on 16 vCPUs (AMD EPYC).", "a crystal's HSE06 single point in VASP, after one in r²SCAN+rVV10, 2 runs (12 atoms): 1,148 to 1,197 s each on 32 vCPUs (AMD EPYC).", "a crystal's r²SCAN+rVV10 relaxation in VASP, with steps from PET-MAD, 2 runs (12 atoms): 330 to 446 s each on 8 vCPUs (Intel Xeon).", "a molecule's r²SCAN+rVV10 relaxation in VASP, and its single points in the other functionals (2 atoms): 496 s on 16 vCPUs (AMD EPYC)."]}